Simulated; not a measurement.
{"series": "Ir(CO)2*, on the clean faces of conductors", "what_changes": "the face", "about": "These values are gathered from the members' own records, and the series may have further members that aren't given here. A pair of members is compared in the methods that have both. The methods disagree on it if two put it in opposite orders, each by more than any stated margin, and it's otherwise too close to tell if one is within that margin. Signs are counted likewise. A percentage is null where the mean size is within the margin. Agreement between methods doesn't show that they're right.", "quantities": [{"quantity": "the energy of Ir(solid) + 2 CH4(g) + 2 H2O(g) → Ir(CO)2* + 6 H2(g), in eV", "methods_and_checks": ["Plane-wave PAW DFT. rev-vdW-DF2 made the structures and vibrations, from starts that learned potentials proposed, and r²SCAN+rVV10, optB88-vdW and RPBE are single points on those structures. optB88-vdW is close kin to rev-vdW-DF2, so their agreement shows little, and RPBE has no dispersion, so it binds large fragments too weakly. A star marks what is adsorbed. Each fragment is alone in its cell on a clean face, where a film that grows is crowded and rough. Energies are electronic, with no zero-point energy unless they say so. Against 9 binding energies of H, O and small molecules on Ru, Rh and Ir, derived from measurements, the mean absolute error was 0.33 eV (29% of the mean size) in rev-vdW-DF2, 0.49 (43%) in r²SCAN+rVV10, 0.33 (29%) in optB88-vdW and 0.29 (25%) in RPBE. In rev-vdW-DF2, all of them were too strong. RPBE's error is mostly that of NH₃ and two alkanes, which it binds too weakly or not at all. In rev-vdW-DF2, 7 differences between them of over 0.2 eV (0.61 on average) were 25% off, and 100% had the right sign. So rev-vdW-DF2 missed our pass mark (0.2 eV and 25%, with differences under 50% off and 85% right in sign). Trends between faces are barely tested. No measured case had a halogen, a precursor or a large ligand, or was on Mo or a compound. In all 26 whole reactions that were checked against tabulated enthalpies (of metal halides, carbonyls and RuO₄), all four methods put the way from the gaseous precursor to the film too far uphill, by a mean 1.6 to 1.9 eV a molecule (47% to 57% of the mean size). Their spread doesn't show this error, and how it's shared among the steps is unknown."], "members": [{"member": "Ir(100)", "rev-vdW-DF2": 2.11, "r²SCAN+rVV10": 2.4, "optB88-vdW": 1.89, "RPBE": 2.54}, {"member": "Ir(111)", "rev-vdW-DF2": 2.91, "r²SCAN+rVV10": 3.25, "optB88-vdW": 2.64, "RPBE": 3.26}, {"member": "Ir(211)", "rev-vdW-DF2": 1.49, "r²SCAN+rVV10": 1.71, "optB88-vdW": 1.34, "RPBE": 2.1}, {"member": "IrAl(110)", "rev-vdW-DF2": 2.64, "r²SCAN+rVV10": 2.99, "optB88-vdW": 2.37, "RPBE": 3.03}, {"member": "IrSi(011)", "rev-vdW-DF2": 2.2, "r²SCAN+rVV10": 2.47, "optB88-vdW": 2.04, "RPBE": 2.71}], "agreement": {"margin": 0.05, "all methods but RPBE": {"on_each_member's_sign": {"agree": 5, "disagree": 0}, "on_each_pair's_order": {"agree": 10, "disagree": 0}}, "all methods": {"on_each_member's_sign": {"agree": 5, "disagree": 0}, "on_each_pair's_order": {"agree": 10, "disagree": 0}}, "r²SCAN+rVV10 against rev-vdW-DF2": {"on_each_member's_sign": {"agree": 5, "disagree": 0}, "on_each_pair's_order": {"agree": 10, "disagree": 0}, "mean_difference": 0.294, "mean_absolute_difference_as_percent_of_the_mean_size": 13.0, "mean_absolute_difference_in_changes_between_members_as_percent_of_their_mean_size": 9.8}, "optB88-vdW against rev-vdW-DF2": {"on_each_member's_sign": {"agree": 5, "disagree": 0}, "on_each_pair's_order": {"agree": 10, "disagree": 0}, "mean_difference": -0.214, "mean_absolute_difference_as_percent_of_the_mean_size": 9.4, "mean_absolute_difference_in_changes_between_members_as_percent_of_their_mean_size": 10.4}, "RPBE against rev-vdW-DF2": {"on_each_member's_sign": {"agree": 5, "disagree": 0}, "on_each_pair's_order": {"agree": 10, "disagree": 0}, "mean_difference": 0.458, "mean_absolute_difference_as_percent_of_the_mean_size": 20.2, "mean_absolute_difference_in_changes_between_members_as_percent_of_their_mean_size": 19.0}}}]}